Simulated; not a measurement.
{"formula": "CuNb2S6", "space_group": "C2/m", "property": "relaxed structure and formation energy", "method": {"name": "r²SCAN+rVV10", "program": "dft", "known_error": "On layered crystals in our tests, it missed measured formation enthalpies by 0.08 eV per atom and volumes by 1.9% on average. Its competing phases and elements may have used any of our builds. Put on one zero, their energies agreed within 0.13 meV per atom in nine of ten, but about one magnetic run in fifty ended in another state."}, "notes": ["A learned potential took the relaxation's first steps, and DFT finished it. No distortion of lower symmetry was looked for, except any that an order of spins or orbitals brings, so the crystal may be unstable against one.", "The hull is built from a list of measured and predicted phases of these elements, in the same method. Most of those were relaxed by a learned potential and then loosely by DFT, which in a few left the potential's cell as it was.", "In our tests the cohesive energies of 22 transition metals missed by 0.4 eV per atom on average, and a compound carries its elements' errors in proportion.", "The states at the Fermi level are averaged over about 0.1 eV.", "A label such as S1 counts that element's sites, in the structure's order.", "The formation energy is relative to fcc Cu, bcc Nb and orthorhombic S₈.", "Our list of phases has no other structure of this formula, so none was compared."], "values": {"formation_energy_eV_per_atom": -0.856, "energy_above_hull_meV_per_atom": 74, "cohesive_energy_eV_per_atom": 4.87, "band_gap_eV": 0.0, "states_at_fermi_level_per_eV_per_atom": 0.4, "unenhanced_sommerfeld_coefficient_mJ_per_K2_per_mol_of_atoms": 0.94, "density_g_per_cm3": 4.22, "volume_Å3_per_atom": 19.34, "magnetic_order": "none", "dimensions_of_bonding": 2, "is_polar": false, "nearest_neighbours_Å": {"Cu–S": 2.25, "Nb–S": 2.48}, "neighbours": {"Cu": "4 S (2 at 2.25 and 2 at 2.26 Å) and 4 Nb at 3.18 Å [CuS₄ square, angles 86 to 94°]", "Nb": "7 S at 2.48 to 2.62 Å and 2 Cu at 3.18 Å", "S1": "1 Cu at 2.25 Å and 2 Nb at 2.50 Å", "S2": "1 Cu at 2.26 Å and 2 Nb at 2.48 Å", "S3": "3 Nb (2 at 2.49 and 1 at 2.62 Å)"}, "shortest_distances_of_other_pairs_Å": {"Cu–Cu": 3.29, "Nb–Nb": 3.29}, "lowest_mixture_of_other_formulas": [{"formula": "CuNbS3", "space_group": "Pnma", "share_of_atoms": 0.556, "formation_energy_eV_per_atom": -0.896, "structure_is_by_analogy": true}, {"formula": "NbS3", "space_group": "P2_1/m", "share_of_atoms": 0.444, "formation_energy_eV_per_atom": -0.973, "structure_is_from": "the Materials Project"}], "energy_above_that_mixture_meV_per_atom": 74}, "structure": {"cell": {"a": 11.957, "b": 3.289, "c": 10.007, "beta": 117.84}, "sites": [["Cu", "2a", 0, 0, 0], ["Nb", "4i", 0.3147, 0, 0.7085], ["S", "4i", 0.01, 0, 0.2299], ["S", "4i", 0.2135, 0, 0.1242], ["S", "4i", 0.3429, 0, 0.464]], "relaxed_in": "r²SCAN+rVV10", "before_relaxation": {"source": "a calculated one from the Alexandria database", "space_group": "C2/m", "cell": {"a": 13.38, "b": 3.291, "c": 10.827, "beta": 124.2}, "sites": [["Cu", "2a", 0, 0, 0], ["Nb", "4i", 0.3179, 0, 0.7066], ["S", "4i", 0.0154, 0, 0.2191], ["S", "4i", 0.2068, 0, 0.1399], ["S", "4i", 0.3367, 0, 0.4766]]}}, "notes_on_the_results": {"notes": ["Through its 4 S, Cu shares edges with 4 Nb. Through its 7 S, Nb shares faces with 2 Nb, and edges with 2 Cu and 2 Nb.", "The strongest bonds, judged by their lengths, form layers, and the shortest contact between those is S–S at 3.42 Å.", "No lower state came from starting with parallel or opposed spins."]}, "run_times": {"relaxation_and_ground_state": ["The learned potential PET-MAD, first guess at the structure, which DFT may not use (9 atoms): 13 s on 4 vCPUs (AMD EPYC).", "r²SCAN+rVV10 single point, 3 runs (9 atoms): from 8 s (54 k-points, spin-polarised) to 11 s (225 k-points, light settings) on 4 vCPUs (AMD EPYC), summing to 28 s.", "r²SCAN+rVV10 single point, 8 runs (light settings): from 6 s (9 atoms, 270 k-points) to 19 s (18 atoms, 120 k-points, spin-polarised) on 16 vCPUs (AMD EPYC), summing to 90 s.", "r²SCAN+rVV10 relaxation, 4 runs (9 atoms): from 9 s (225 k-points, 2 steps) to 28 s (225 k-points, spin-polarised, 8 steps) on 16 vCPUs (AMD EPYC), summing to 73 s.", "r²SCAN+rVV10 single point with band energies (9 atoms, 288 k-points, bands at 346 k-points): 14 s on 16 vCPUs (AMD EPYC).", "Together these used 50 vCPU-minutes."]}}